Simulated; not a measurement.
{"reaction": "[Cu(H₂O)₆]²⁺ + C₂H₃O₃⁻ ⇌ [Cu(C₂H₃O₃)(H₂O)₄]⁺ + 2 H₂O", "what": "Binding of C₂H₃O₃⁻, to give Cu(II) with 1 × glycolate, at a net charge of +1", "ligand": {"name": "glycolate", "as_a_neutral_molecule": "C₂H₄O₃", "SMILES_without_its_movable_protons,_and_with_its_donors_numbered": "[O-:1]CC([O-:2])=[O:3]"}, "about": "An equilibrium in water at 25 °C and infinite dilution, of the sort that decides what wet etches, cleans and polishes dissolve and keep in solution. A complex here has one central atom, and is given in its lowest form found, with whatever number of bound waters that has. Ions and ligands are crossed to fill series, so many of these species would really precipitate, polymerise or react further, or form too slowly to be seen, and none of that is considered.", "series": ["Binding of C₂H₃O₃⁻, to give M(II) with 1 × glycolate, at a net charge of +1", "Binding of L, with a charge of −1, to give Cu(II) with 1 × L, at a net charge of +1", "Binding of C₂H₃O₃⁻, to give Cu(II) with n × glycolate, at a net charge of +2 − n"], "method": {"solvent": "There are two models of the water, both inside a continuum. The fuller one gives each solute 12 explicit outer waters, beyond any that are bound to its centre. The other has no outer waters. The continuum has no hydrogen bonds, and hydrates small or highly charged ions too weakly, so without outer waters a reaction that neutralises charge is often too favourable by many powers of ten.", "structures": "The learned potential OrbMol-v2, with a cheap continuum and corrections from DFT, searched the number of bound waters, the donors, the protons' places, the shape and the conformation. The lowest forms were then relaxed in B3LYP-D4 by PySCF, in C-PCM water with SMD's radii, with def2-SVP on H to F, def2-TZVP on heavier atoms (less the main groups' f functions), and diffuse functions on N, chalcogens and halogens. They were ranked by their free energy in ωB97M-V, the main method, less 8 kJ/mol for each bound water, which is our estimate of its gain from outer waters. The lowest was given outer waters, as were any close second and any likely form with one or two more bound waters, which may last only among outer ones. The lowest of those was then taken, by that method and the potential's vibrations, or by DFT's own where those were in doubt. It's used in every method. The model with no outer waters uses the form from which that cluster was begun, which needn't be its own lowest. Except under its clusters, a species is described below as it is with no outer waters.", "outer_waters": "The learned potential searched about 250 arrangements of the outer waters on that form, and B3LYP-D4 relaxed the whole of the likeliest cluster in which the solute keeps its protons and ligands. Its vibrations are from one-sided differences of DFT's forces, less the potential's estimate of their anharmonic error. A solute X has the chemical potential of X(H₂O)₁₂, less that of (H₂O)₁₂ at a twelfth of the liquid's concentration. One minimum so stands for the liquid's many arrangements. Bound waters may come off as it relaxes, which leaves more than 12 outer ones, and those further ones are subtracted at water's own chemical potential. The solute's conformation isn't searched again among the waters, so it may keep an inner hydrogen bond that they would really open. A free ligand, or an ion with only water's ligands, usually has the mean of two or three independent searches. Any CCSD(T) value with outer waters is ωB97M-V's, plus what CCSD(T) changes in the reaction without them, in which each proton is for this counted as H₃O⁺ less H₂O. There is none if a species has another form among the waters.", "free_energies": "All methods share the terms for nuclear motion: a rigid rotor with B3LYP-D4's unscaled harmonic vibrations, from differences of its forces, with Grimme's free-rotor entropy for modes under about 100 cm⁻¹. Small imaginary wavenumbers, which waters' nearly free turns often give, count as real. The terms include the spin's multiplicity and the symmetry number, which for a complex and its clusters is that of its donors on the nearest ideal polyhedron, halved if it's chiral and its ligand isn't. A linear complex has the whole molecule's, if that is larger. Other forms, conformers and orbital degeneracy aren't counted. Solutes are at 1 mol/L, and water is the pure liquid.", "energies": "Final energies are single points by PySCF, in the def2-TZVPD basis with density fitting, in SMD's continuum of water at 25 °C, with SMD18's radii for Br and I and at least 2 Å for each metal. Elements past Kr have def2's scalar-relativistic core potentials, and there is no other relativity, no spin–orbit coupling and no counterpoise correction. The second continuum is C-PCM, with 1.2 times the van der Waals radii (1.32 Å for H, and at least 2.4 Å for metals) and no surface tensions. The values in a vacuum are on the same structures. There most ions with two or more negative charges don't bind their last electrons, which only the basis holds in. Open shells are unrestricted. Several fillings of the centre's open shell were tried where its levels lie close.", "water": "With outer waters, a water molecule's chemical potential is the step from (H₂O)₁₂ to (H₂O)₁₃, by the means of about 16 searches of each. Without them, it's that of one molecule in the continuum, at 55.34 mol/L.", "properties": "Charges, spins and Wiberg's bond orders are of ωB97M-V's orbitals in SMD, in intrinsic atomic orbitals that are built on the free atoms' Hartree–Fock orbitals. The frontier levels are that calculation's too, where the lowest empty one is often a diffuse state, and the dipole is about the centre of mass.", "tests": "Of 464 species that were searched again with twice the starts, 13 came out over 14 kJ/mol lower with outer waters, which is 2.5 powers of ten in a constant, and 13 as much higher. The largest fall was 25 kJ/mol. Of 925 searches of outer waters on ions that had several, 1 ended over 25 kJ/mol above their middle one, or the lower of two. Such a stray is left out, but wouldn't be noticed in a complex with a ligand, which nearly always has only one. In 189 reactions with no outer waters, ωB97M-V/def2-QZVPPD was 2.9 kJ/mol from the main method on average (4.2% of their free energies' mean size). In 189 reactions with no outer waters, ωB97M-V by Psi4 was 0.9 kJ/mol from the main method on average (1.3% of their free energies' mean size).", "runs": "The runs below include those on rival forms, whose warnings needn't apply to the forms that are used."}, "results": [{"model": "with 12 outer waters", "equation": "[Cu(H₂O)₆]²⁺ + C₂H₃O₃⁻ ⇌ [Cu(C₂H₃O₃)(H₂O)₄]⁺ + 2 H₂O", "known_error": "Against 553 binding constants that were measured, or follow from measured constants, ωB97M-V's values with 12 outer waters were 2.5 powers of ten off on average (50% of their mean size), with a mean error of +1.8. The other methods' average misses were: PBE0-D3(BJ) 3.3, r²SCAN-D4 2.9, CCSD(T) 2.5 (on 131). Between like-charged cases that differ only in the ion or the ligand, the 2741 changes were off by 67% of their measured mean size, and 92% of the 1754 of a power of ten or more had the right sign. Within one oxidation state, the 2708 changes were off by 67% of their measured mean size, and 92% of the 1736 of a power of ten or more had the right sign. The check of ωB97M-V, whose marks were 2 powers of ten, 50% and 85%, was missed. For the 172 with a ligand that we class, like this one, as binding by two donors, the mean error was +2.3, with a standard deviation of 1.8. For the 137 with this case's charges, the mean error was +1.3, with a standard deviation of 2.0. For the 59 with this ion, the mean error was +2.8, with a standard deviation of 2.0. For the 6 with this ligand, the mean error was +3.6, with a standard deviation of 1.6.", "scatter": "Independent searches of one solute's outer waters scatter by about 6 kJ/mol, which here is a standard deviation of about 1.3 in the value.", "log₁₀ K of binding": {"ωB97M-V": 7.7, "PBE0-D3(BJ)": 8.3, "r²SCAN-D4": 8.4}, "agreement": "The 3 methods agree in sign, and span 0.7, or 9% of ωB97M-V's value. They share the structures and the model of the water, whose errors aren't in that spread."}, {"model": "with no outer waters", "equation": "[Cu(H₂O)₆]²⁺ + C₂H₃O₃⁻ ⇌ [Cu(C₂H₃O₃)(H₂O)₄]⁺ + 2 H₂O", "known_error": "Against 553 binding constants that were measured, or follow from measured constants, ωB97M-V's values with no outer waters were 9.3 powers of ten off on average (185% of their mean size), with a mean error of +9.3. The other methods' average misses were: PBE0-D3(BJ) 10.0, r²SCAN-D4 10.1, LC-ωPBE-D3(BJ) 10.4, CCSD(T) 9.1 (on 188). Between like-charged cases that differ only in the ion or the ligand, the 2741 changes were off by 121% of their measured mean size, and 93% of the 1754 of a power of ten or more had the right sign. Within one oxidation state, the 2708 changes were off by 120% of their measured mean size, and 93% of the 1736 of a power of ten or more had the right sign. The check of ωB97M-V, whose marks were 2 powers of ten, 50% and 85%, was missed. For the 172 with a ligand that we class, like this one, as binding by two donors, the mean error was +9.8, with a standard deviation of 4.6. For the 137 with this case's charges, the mean error was +7.7, with a standard deviation of 4.2. For the 59 with this ion, the mean error was +9.6, with a standard deviation of 5.4. For the 6 with this ligand, the mean error was +5.4, with a standard deviation of 1.6.", "log₁₀ K of binding": {"ωB97M-V": 8.7, "PBE0-D3(BJ)": 8.6, "r²SCAN-D4": 9.4, "LC-ωPBE-D3(BJ)": 9.5}, "agreement": "The 4 methods agree in sign, and span 0.9, or 10% of ωB97M-V's value. They share the structures and the model of the water, whose errors aren't in that spread.", "in_another_continuum": {"ωB97M-V in C-PCM": 11.8}}], "free_energy's_parts_kJ_per_mol": {"ωB97M-V energy in a vacuum": -740.9, "ωB97M-V SMD solvation": 707.2, "B3LYP-D4 nuclear motion, with spin and symmetry": -15.9, "total with no outer waters": -49.6, "ωB97M-V change to the model with outer waters": 5.6, "total with 12 outer waters": -43.9}, "species": [{"species": "[Cu(H₂O)₆]²⁺", "spin": "doublet", "spins_tried": ["doublet"], "ωB97M-V_⟨S²⟩": 0.751, "coordination_number": 6, "shape": "octahedral", "bonds_to_the_centre": [{"donor": "H₂O", "B3LYP-D4_lengths_Å": [2.022, 2.025, 2.027, 2.028, 2.302, 2.309], "ωB97M-V_bond_orders": [0.18, 0.18, 0.18, 0.18, 0.07, 0.07]}], "ωB97M-V_charges_e": {"Cu": 1.49, "H₂O, on average": 0.09}, "ωB97M-V_spin_on_the_centre": 0.81, "most_positive_proton": {"on": "O", "ωB97M-V_charge_e": 0.442, "B3LYP-D4_bond_length_Å": 0.973}, "ωB97M-V_levels_eV": {"highest filled": -11.1, "lowest empty": -1.126}, "ωB97M-V_dipole_D": 3.8, "ωB97M-V_SMD_solvation_energy_kJ_per_mol": -919.8, "B3LYP-D4_zero_point_energy_kJ_per_mol": 385.2, "B3LYP-D4_symmetric_stretch_of_the_bonds_to_the_centre_cm⁻¹": 373, "symmetry_number": 24, "searched": {"relaxations by the learned potential": 264, "constitutions ranked by DFT": 8, "forms that DFT began to relax": 6}, "other_forms": [{"form": "[Cu(H₂O)₅]²⁺", "spin": "doublet", "shape": "square pyramidal", "donors": {"H₂O": 5}, "free_energy_above_it_with_no_outer_waters_kJ_per_mol": {"ωB97M-V": 5.5, "PBE0-D3(BJ)": 2.9, "r²SCAN-D4": 5.8, "LC-ωPBE-D3(BJ)": -0.2}}, {"form": "[Cu(H₂O)₄]²⁺", "spin": "doublet", "shape": "square planar", "donors": {"H₂O": 4}, "free_energy_above_it_with_no_outer_waters_kJ_per_mol": {"ωB97M-V": 33.1, "PBE0-D3(BJ)": 29.0, "r²SCAN-D4": 35.6, "LC-ωPBE-D3(BJ)": 23.6}}], "its_clusters_with_outer_waters": [{"hydrogen_bonds_given_to_the_outer_waters": 12, "hydrogen_bonds_taken_from_them": 5, "ωB97M-V_charge_on_them_e": 0.58, "B3LYP-D4_bonds_to_the_centre_Å": {"H₂O": [2.018, 2.023, 2.03, 2.035, 2.403, 2.435]}, "ωB97M-V_chemical_potential_less_that_with_no_outer_waters_kJ_per_mol": -25.5}, {"hydrogen_bonds_given_to_the_outer_waters": 12, "hydrogen_bonds_taken_from_them": 4, "ωB97M-V_charge_on_them_e": 0.6, "B3LYP-D4_bonds_to_the_centre_Å": {"H₂O": [1.963, 1.994, 2.066, 2.082, 2.33, 2.508]}, "ωB97M-V_chemical_potential_less_that_with_no_outer_waters_kJ_per_mol": -27.8}, {"hydrogen_bonds_given_to_the_outer_waters": 12, "hydrogen_bonds_taken_from_them": 4, "ωB97M-V_charge_on_them_e": 0.62, "B3LYP-D4_bonds_to_the_centre_Å": {"H₂O": [2.004, 2.019, 2.022, 2.033, 2.425, 2.428]}, "ωB97M-V_chemical_potential_less_that_with_no_outer_waters_kJ_per_mol": -25.9}]}, {"species": "C₂H₃O₃⁻", "spin": "singlet", "the_ligands'_movable_protons_are_on": {"alcohol O": 1}, "most_positive_proton": {"on": "O", "ωB97M-V_charge_e": 0.384, "B3LYP-D4_bond_length_Å": 0.979}, "ωB97M-V_most_negative_donor's_charge_e": -0.77, "ωB97M-V_levels_eV": {"highest filled": -9.663, "lowest empty": 1.121}, "ωB97M-V_dipole_D": 4.49, "ωB97M-V_SMD_solvation_energy_kJ_per_mol": -275.6, "B3LYP-D4_zero_point_energy_kJ_per_mol": 140.9, "symmetry_number": 1, "searched": {"relaxations by the learned potential": 132, "constitutions ranked by DFT": 2, "forms that DFT began to relax": 1}, "its_clusters_with_outer_waters": [{"hydrogen_bonds_given_to_the_outer_waters": 0, "hydrogen_bonds_taken_from_them": 6, "ωB97M-V_charge_on_them_e": -0.37, "ωB97M-V_chemical_potential_less_that_with_no_outer_waters_kJ_per_mol": -4.8}, {"hydrogen_bonds_given_to_the_outer_waters": 1, "hydrogen_bonds_taken_from_them": 5, "ωB97M-V_charge_on_them_e": -0.29, "ωB97M-V_chemical_potential_less_that_with_no_outer_waters_kJ_per_mol": 5.3}, {"hydrogen_bonds_given_to_the_outer_waters": 1, "hydrogen_bonds_taken_from_them": 6, "ωB97M-V_charge_on_them_e": -0.34, "ωB97M-V_chemical_potential_less_that_with_no_outer_waters_kJ_per_mol": 8.6}]}, {"species": "[Cu(C₂H₃O₃)(H₂O)₄]⁺", "spin": "doublet", "spins_tried": ["doublet"], "ωB97M-V_⟨S²⟩": 0.751, "coordination_number": 6, "shape": "octahedral", "opposite_each_other": ["H₂O and H₂O", "H₂O and alcohol OH of C₂H₃O₃", "H₂O and carboxyl O of C₂H₃O₃"], "bonds_to_the_centre": [{"donor": "carboxyl O of C₂H₃O₃", "B3LYP-D4_lengths_Å": [1.933], "ωB97M-V_bond_orders": [0.26]}, {"donor": "alcohol OH of C₂H₃O₃", "B3LYP-D4_lengths_Å": [2.06], "ωB97M-V_bond_orders": [0.15]}, {"donor": "H₂O", "B3LYP-D4_lengths_Å": [2.015, 2.059, 2.341, 2.343], "ωB97M-V_bond_orders": [0.17, 0.15, 0.07, 0.07]}], "ωB97M-V_charges_e": {"Cu": 1.45, "C₂H₃O₃": -0.73, "H₂O, on average": 0.07}, "ωB97M-V_spin_on_the_centre": 0.79, "the_ligands'_movable_protons_are_on": {"alcohol O, bound to the centre": 1}, "most_positive_proton": {"on": "O", "ωB97M-V_charge_e": 0.442, "B3LYP-D4_bond_length_Å": 0.973}, "ωB97M-V_levels_eV": {"highest filled": -10.31, "lowest empty": -0.788}, "ωB97M-V_dipole_D": 20.72, "ωB97M-V_SMD_solvation_energy_kJ_per_mol": -426.6, "B3LYP-D4_zero_point_energy_kJ_per_mol": 402.1, "symmetry_number": 1, "searched": {"relaxations by the learned potential": 176, "constitutions ranked by DFT": 32, "forms that DFT began to relax": 9}, "other_forms": [{"form": "[Cu(C₂H₃O₃)(H₂O)₅]⁺", "spin": "doublet", "shape": "octahedral", "donors": {"carboxyl O of C₂H₃O₃": 1, "H₂O": 5}, "the_ligands'_movable_protons_are_on": {"alcohol O": 1}, "free_energy_above_it_with_no_outer_waters_kJ_per_mol": {"ωB97M-V": 4.1, "PBE0-D3(BJ)": 0.6, "r²SCAN-D4": -0.8, "LC-ωPBE-D3(BJ)": 6.9}}, {"form": "[Cu(C₂H₃O₃)(H₂O)₃]⁺", "spin": "doublet", "shape": "square pyramidal", "donors": {"alcohol OH of C₂H₃O₃": 1, "carboxyl O of C₂H₃O₃": 1, "H₂O": 3}, "the_ligands'_movable_protons_are_on": {"alcohol O, bound to the centre": 1}, "free_energy_above_it_with_no_outer_waters_kJ_per_mol": {"ωB97M-V": 0.1, "PBE0-D3(BJ)": -3.0, "r²SCAN-D4": 0.0, "LC-ωPBE-D3(BJ)": -5.7}}], "B3LYP-D4_harmonic_wavenumbers_cm⁻¹": "47 56 65 68 79 92 100 105 115 120 126 130 143 148 175 204 239 262 284 301 355 376 377 385 401 446 487 513 554 571 631 653 725 925 1000 1052 1199 1272 1355 1403 1438 1573 1578 1582 1584 1657 3074 3138 3733 3739 3763 3763 3768 3806 3814 3841 3842", "B3LYP-D4_atoms_Å": "Cu 0.000 0.000 0.000; O -1.207 -0.523 -1.585; C -0.918 0.266 -2.749; C -0.004 1.430 -2.381; O 0.478 1.449 -1.186; O 0.241 2.290 -3.234; H -0.409 -0.347 -3.508; H -1.853 0.659 -3.174; O -0.563 -1.581 1.114; O 1.681 -1.388 -0.854; O 1.253 0.725 1.464; O -1.815 1.168 0.911; H -2.668 0.723 0.782; H -1.204 -1.347 1.808; H 2.522 -1.280 -0.382; H 0.950 0.536 2.368; H -1.764 1.328 1.867; H -1.207 -1.469 -1.802; H 1.480 -2.334 -0.780; H 0.169 -2.028 1.572; H 1.353 1.691 1.421", "forms_compared_with_outer_waters": {"about": "Each is from its own search, and as DFT left it. Their free energies are by ωB97M-V and the learned potential's vibrations, and are unsure by about 10 kJ/mol. ", "forms": [{"form": "[Cu(C₂H₃O₃)(H₂O)₄]⁺", "spin": "doublet", "shape": "octahedral", "donors": {"alcohol OH of C₂H₃O₃": 1, "carboxyl O of C₂H₃O₃": 1, "H₂O": 4}, "the_ligands'_movable_protons_are_on": {"alcohol O, bound to the centre": 1}, "free_energy_kJ_per_mol": 0}, {"form": "[Cu(C₂H₃O₃)(H₂O)₅]⁺", "spin": "doublet", "shape": "octahedral", "donors": {"carboxyl O of C₂H₃O₃": 1, "H₂O": 5}, "the_ligands'_movable_protons_are_on": {"alcohol O": 1}, "free_energy_kJ_per_mol": 24}]}, "its_clusters_with_outer_waters": [{"hydrogen_bonds_given_to_the_outer_waters": 8, "hydrogen_bonds_taken_from_them": 4, "ωB97M-V_charge_on_them_e": 0.37, "B3LYP-D4_bonds_to_the_centre_Å": {"carboxyl O of C₂H₃O₃": [1.946], "alcohol OH of C₂H₃O₃": [2.023], "H₂O": [2.007, 2.016, 2.403, 2.5]}, "ωB97M-V_chemical_potential_less_that_with_no_outer_waters_kJ_per_mol": -35.8}], "the_first_cluster's_B3LYP-D4_atoms_Å": "Cu 0.000 0.000 0.000; O -1.061 -0.638 -1.600; C -0.526 -0.141 -2.825; C 0.472 0.975 -2.555; O 0.775 1.195 -1.326; O 0.961 1.622 -3.495; H -0.005 -0.942 -3.374; H -1.333 0.252 -3.464; O -0.865 -1.215 1.344; O 1.674 -1.736 -0.659; O 1.326 0.623 1.385; O -1.619 1.712 0.473; H -2.042 1.674 1.359; H -1.871 -1.186 1.302; H 2.493 -1.553 -0.174; H 0.908 0.794 2.255; H -1.088 2.538 0.426; H -1.200 -1.646 -1.653; H 1.305 -2.540 -0.237; H -0.644 -0.867 2.244; H 1.893 1.396 1.117; O -4.666 -0.551 -0.971; H -4.204 0.271 -1.290; H -5.607 -0.326 -0.928; O -4.099 -3.293 -1.173; H -4.313 -2.334 -1.184; H -4.158 -3.541 -0.226; O -3.497 -1.113 1.441; H -3.781 -2.035 1.630; H -3.944 -0.874 0.591; O 3.049 2.513 0.542; H 3.024 3.374 0.987; H 3.008 2.722 -0.423; O -2.841 1.110 2.888; H -3.243 0.296 2.500; H -3.555 1.586 3.338; O -1.434 -3.182 -1.730; H -0.955 -3.529 -0.944; H -2.399 -3.287 -1.525; O -3.290 1.665 -1.667; H -3.839 2.463 -1.641; H -2.692 1.733 -0.878; O -0.328 0.299 3.552; H -0.170 0.026 4.468; H -1.238 0.681 3.523; O 3.061 3.061 -2.201; H 2.961 4.005 -2.396; H 2.318 2.623 -2.678; O 0.058 -3.665 0.544; H 0.171 -4.390 1.176; H -0.310 -2.902 1.047; O 0.119 3.714 -0.258; H 0.538 2.952 -0.711; H 0.785 4.006 0.383; O -4.144 -3.804 1.626; H -3.436 -4.379 1.958; H -4.955 -4.131 2.047"}], "run_times": ["a search by a learned potential (OrbMol-v2, with a cheap continuum), with single points by B3LYP-D4 in C-PCM water in PySCF, 3 runs (3 to 19 atoms): 18 to 197 s each on 8 vCPUs (AMD EPYC).", "relaxation of the likeliest forms by B3LYP-D4 in C-PCM water, in PySCF (19 atoms): 597 s on 8 vCPUs (AMD EPYC).", "a search by a learned potential (OrbMol-v2, with a cheap continuum), with single points and forces by B3LYP-D4 in C-PCM water in PySCF, 2 runs (19 to 24 atoms): 230 to 888 s each on 8 vCPUs (AMD EPYC).", "relaxation of the likeliest forms by B3LYP-D4 in C-PCM water, in PySCF, 2 runs (3 to 8 atoms): 17 to 38 s each on 4 vCPUs (AMD EPYC).", "vibrations by B3LYP-D4 in C-PCM water, in PySCF, 2 runs (3 to 8 atoms): 5 to 54 s each on 4 vCPUs (AMD EPYC, Intel Xeon).", "def2-TZVPD single points in PySCF, in four functionals in SMD water, and in ωB97M-V also in C-PCM and a vacuum, 10 runs (3 to 24 atoms): 11 to 1,461 s each on 4 vCPUs (AMD EPYC).", "vibrations by B3LYP-D4 in C-PCM water, in PySCF, 6 runs (13 to 24 atoms): 98 to 906 s each on 16 vCPUs (AMD EPYC, Intel Xeon).", "a search of outer waters by a learned potential (OrbMol-v2, with a cheap continuum), 8 runs (44 to 60 atoms): 566 to 1,176 s each on 32 vCPUs (AMD EPYC).", "relaxation with outer waters by B3LYP-D4 in C-PCM water, in PySCF, 6 runs (44 to 55 atoms): 352 to 1,263 s each on 16 vCPUs (AMD EPYC).", "vibrations with outer waters by B3LYP-D4 in C-PCM water, in PySCF, 16 runs (44 to 57 atoms): 1,260 to 2,499 s each on 32 vCPUs (AMD EPYC, Intel Xeon).", "def2-TZVPD single points in PySCF, in three functionals in SMD water, 6 runs (44 to 55 atoms): 666 to 1,498 s each on 16 vCPUs (AMD EPYC).", "relaxation of the likeliest forms by B3LYP-D4 in C-PCM water, in PySCF (24 atoms): 689 s on 16 vCPUs (AMD EPYC).", "relaxation with outer waters by B3LYP-D4 in C-PCM water, in PySCF, 2 runs (57 to 60 atoms): 912 to 1,507 s each on 32 vCPUs (AMD EPYC).", "def2-TZVPD single points in PySCF, in three functionals in SMD water, 2 runs (57 to 60 atoms): 1,052 to 1,341 s each on 32 vCPUs (AMD EPYC, Intel Xeon)."]}